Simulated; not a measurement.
{"formula": "Li3SbO4", "space_group": "P2/c", "property": "point defect", "of": {"defect": "Sb on Li's site", "site": ["Li", "2e", 0, 0.0709, 0.25]}, "method": {"name": "r²SCAN supercell at one k-point, searched from several starting structures in PBEsol, corrected for its size, and set against HSE06's band edges", "program": "VASP 6.6.1, with our DFT code for the band edges and the permittivity, and pydefect 0.10.1 for the correction"}, "notes": ["The remaining notes are on the crystal's structure and ground state.", "The gap in r²SCAN is typically 20 to 30% too narrow, by our tests."], "caution": "Some of these results are doubtful; see the notes after them.", "values": {"host_band_gap_eV": 5.15, "stable_charges": [4, 2], "further_charges_may_be_stable": true, "transition_levels": [{"charges": "+4/+2", "above_valence_band_eV": 2.38, "below_conduction_band_eV": 2.76}], "formation_energy_with_fermi_level_at_valence_band_top_eV": {"+4": -8.56, "+3": -5.87, "+2": -3.79}, "formation_energy_with_fermi_level_in_mid_gap_eV": 1.36, "growth_for_these_energies": {"favours_the_defect": "most", "chemical_potentials_from_elements_at_0_K_eV": {"Sb": 0.0, "Li": -2.18}, "in_equilibrium_with": ["solid LiSbO₂ from the Materials Project"]}, "opposite_growth": {"chemical_potentials_from_elements_at_0_K_eV": {"Sb": -4.07, "Li": -2.57}, "in_equilibrium_with": ["O₂ gas at 1000 K and 1 bar", "solid Li₅SbO₅ from the Materials Project"], "adds_to_formation_energy_eV": 3.68}, "capture_of_a_carrier": {"charge_before": 3, "captures": "hole", "zero_phonon_line_eV": 2.69, "relaxation_energy_eV": 1.55, "mean_phonon_energy_meV": 66, "huang_rhys_factor": 23.6, "classical_barrier_to_nonradiative_capture_eV": 0.21, "emission_peak_if_radiative_eV": 1.14, "emission_width_at_300_K_eV": 0.81}}, "structure": {"cell": {"a": 5.113, "b": 6.079, "c": 5.113, "beta": 108.54}, "sites": [["Li", "2e", 0, 0.0709, 0.25], ["Li", "2e", 0, 0.6469, 0.25], ["Li", "2f", 0.5, 0.8891, 0.25], ["Sb", "2f", 0.5, 0.3555, 0.25], ["O", "4g", 0.255, 0.1386, 0.0227], ["O", "4g", 0.2762, 0.3977, 0.5061]], "relaxed_in": "r²SCAN", "starting_structure": "a measured one from the Crystallography Open Database"}, "ground_state": {"method": "r²SCAN", "program": "our DFT code", "energy_above_hull_meV_per_atom": 0, "magnetic_order": "none"}, "notes_on_the_results": {"notes": ["Charges from +4 to +2 were calculated, in a supercell of 96 atoms whose images lie 9.9 Å apart. There, at one mean-value k-point, away from Γ, VASP relaxed 13 defect structures with PBEsol, and then, with r²SCAN, the best at each charge that the defect held. A relaxation stops, often at its first step in the second functional, once it is predicted to gain under 4 meV more in the first or 8 meV in the second, and that gain is counted. One that runs out of steps may have up to 50 meV left. The size correction (after Kumagai and Oba) uses a static permittivity of 11.6 to 14.1 by axis. Of three sites it is on the one that is lowest at a charge of +4, by 0.59 and 0.97 eV in PBEsol. Its other charges were started only there, and on another site its levels may differ.", "Aligned by the mean electrostatic potential, HSE06's valence-band top lies 0.82 eV below r²SCAN's, and its conduction-band bottom 0.29 eV above r²SCAN's, whose gap is 4.03 eV with the supercell's settings. These values leave out spin–orbit coupling, which hardly changes the ground state's gap. Unless it is said below, a deep level stays put while those edges move, so its depth changes by that edge's shift.", "The level (+4/+2) takes more than one electron at once (negative U), and there the charge +3 lies 0.31 eV higher. It isn't known whether the defect can turn negative.", "At a charge of +4, it has 6 O at 1.97 to 2.08 Å, where Li had 4 O at 2.04 Å. At a charge of +2, it has 6 O at 2.08 to 2.48 Å, where Li had 6 O at 2.03 to 2.55 Å.", "At a charge of +3 the defect can capture a hole from the valence-band top, which frees 2.69 eV. The atoms then move, by 2.3 amu^½ Å in mass-weighted distance, and give 1.55 eV to phonons, so the emission peaks at 1.14 eV. Of that relaxation, 0.59 eV is the correction for the cell's size, mostly for the ions' polarisation beyond it. The motion and its forces are only those within the cell. By the forces that set off that motion, the phonons' mean energy is 66 meV, and so the Huang–Rhys factor is 24. That makes the band 0.75 eV wide at half its height in the cold, and 0.81 eV at 300 K. The two states' parabolas cross 0.21 eV up, which is the classical barrier to capture without light. Any error in HSE06's gap passes into these energies. This capture is at the level (+4/+3), 2.69 eV above the valence-band top and 2.46 eV below the conduction-band bottom. That isn't among the levels above, since the state at a charge of +3 misses being stable by 0.31 eV where it comes nearest. In that state, with one unpaired electron and 57% of the atoms' spin on one Sb and two O, it has 6 O at 2.03 to 2.31 Å, where Li had 4 O at 2.04 Å. Stiff modes rule the phonons' mean energy, so the Huang–Rhys factor is a lower bound. The hole is taken from its band's edge, though by this method it first traps itself in this crystal, by 0.93 eV, which would lower the zero-phonon line by as much. In our tests in GaN, this method's emission peaks were 0.15 to 0.9 eV too low.", "These further numbers aren't settled. With a calculated band mass of 0.58 free-electron masses, a hydrogen-like model would bind the electron at a charge of +1 by roughly 0.19 eV.", "Whether a charge more negative than +2 is stable isn't known, since that turns on an energy that this method can't give.", "These numbers aren't settled, and are only for information. With the Fermi level at the valence-band top, the formation energy came out at 1.17 eV or less at a charge of +1 and 6.27 eV or less at 0. A bound isn't a run's energy, but that of the next charge with a weakly bound carrier added.", "O₂ is taken as no richer than at 1000 K and 1 bar, and all else is at 0 K. With the Fermi level less than 2.14 eV above the valence-band top its energy is below zero, so it would form until it had pushed the Fermi level back.", "The size correction reaches 3.5 eV, so the energy at a charge of +4 and +3 is less sure. Only the nearest neighbours are listed, so longer bonds may be left out. HSE06 often makes so wide a gap too narrow, by a few tenths of an eV or, in the widest, by over 2 eV, so levels may lie further from one edge or both than is given, and one just inside the true gap may be missed. The edges' error also passes into the formation energies of charged states, and of those with a shallow or localised carrier."], "on_the_method": {"known_error": "This sort of defect wasn't checked systematically, but donors' levels deeper than 0.1 eV were 0.4 eV from measured ones on average, and anion vacancies' 0.6 eV; formation energies were 0.5 eV off for Schottky and Frenkel pairs, nearly all in halides, and a like calculation of neutral oxygen vacancies was 0.8 eV off."}}, "run_times": {"this_property": ["Our DFT code, r²SCAN single point (16 atoms, 60 k-points): 8 s on 4 vCPUs (Intel Xeon 6975P-C).", "Our DFT code, HSE06 single point with band energies (16 atoms, 45 k-points, bands at 2 k-points): 59 s on 16 vCPUs (Intel Xeon).", "Our DFT code, r²SCAN single point with band energies (16 atoms, 126 k-points, bands at 4 k-points): 13 s on 4 vCPUs (Intel Xeon 6975P-C).", "Our DFT code, r²SCAN DFPT Γ-point phonons, permittivity and Born charges with their ground state (16 atoms, 60 k-points, further k-points of its own for the field's response): 26 s on 16 vCPUs (AMD EPYC).", "pydefect, finite-size charge corrections, 18 runs: 2 to 3 s each on 4 vCPUs (AMD EPYC), summing to 47 s.", "Its runs, timed or not, include those on the perfect crystal, and any on an element, but not those behind its hull of competing phases."]}}